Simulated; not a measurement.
{"formula": "GaAl3N4", "space_group": "Cm", "property": "Seebeck coefficient against doping and temperature", "of": {"carriers": "holes"}, "method": {"name": "Boltzmann equation at a constant relaxation time, on HSE06's bands with spin–orbit coupling, as our own script fitted them to its levels and r²SCAN's", "program": "The DFT code and BoltzTraP2 26.3.1"}, "notes": ["BoltzTraP2 interpolated the bands from 278 k-points that symmetry leaves distinct, and misses further points near the edges by about 1 meV.", "Each mass is that of one parabolic band with as many holes and the same conductivity or Seebeck coefficient.", "The values without an axis are for grains of all orientations side by side. In so low a symmetry the axes are the conductivity's principal ones, which are found anew at each doping and temperature.", "While one sign of carrier conducts, the coefficient depends on how the relaxation time changes with energy, and not on its length. The second set of values has scattering in proportion to the density of states, which in doped crystals missed measurements by more, nearly always falling short, and sometimes had the wrong sign.", "Doping only moves the Fermi level in the static crystal's bands, which is crude at 10²¹ per cm³. Phonon drag and polarons are left out, and whether the crystal can be so doped or so heated isn't calculated.", "The remaining notes are on the crystal's structure and ground state.", "The gap in r²SCAN is typically 20 to 30% too narrow, by our tests."], "caution": "Some of these results are doubtful; see the notes after them.", "values": {"net_doping_per_cm3": [1e+18, 1e+19, 1e+20, 1e+21], "seebeck_coefficient_microvolt_per_K": {"300 K": [556, 360, 184, 93], "600 K": [703, 505, 315, 163], "900 K": [784, 586, 391, 213]}, "seebeck_coefficient_with_scattering_by_density_of_states_microvolt_per_K": {"300 K": [481, 284, 103, 34], "600 K": [595, 397, 207, 81], "900 K": [677, 479, 286, 130]}, "seebeck_coefficient_by_axis_microvolt_per_K": {"best conducting": {"300 K": [534, 338, 158, 70], "600 K": [662, 465, 275, 133], "900 K": [744, 547, 352, 183]}, "second": {"300 K": [619, 422, 242, 112], "600 K": [756, 558, 363, 187], "900 K": [820, 622, 424, 235]}, "third": {"300 K": [608, 412, 234, 112], "600 K": [752, 554, 360, 186], "900 K": [815, 617, 420, 230]}}, "conductivity_over_relaxation_time_1e18_per_ohm_m_s": {"300 K": [0.024, 0.24, 2.1, 15], "600 K": [0.017, 0.17, 1.7, 15], "900 K": [0.015, 0.15, 1.5, 14]}, "conductivity_over_relaxation_time_by_axis_1e18_per_ohm_m_s": {"best conducting": {"300 K": [0.052, 0.51, 4.2, 20], "600 K": [0.029, 0.29, 2.7, 19], "900 K": [0.021, 0.21, 2.1, 17]}, "second": {"300 K": [0.01, 0.1, 1.1, 13], "600 K": [0.012, 0.12, 1.3, 14], "900 K": [0.013, 0.14, 1.4, 14]}, "third": {"300 K": [0.0094, 0.094, 0.96, 11], "600 K": [0.011, 0.11, 1.1, 11], "900 K": [0.011, 0.11, 1.1, 12]}}, "fermi_level_below_the_valence_band_top_eV": {"300 K": [-0.1, -0.04, 0.03, 0.14], "600 K": [-0.28, -0.16, -0.04, 0.12], "900 K": [-0.49, -0.31, -0.13, 0.08]}, "conductivity_mass_in_electron_masses": {"300 K": [1.2, 1.2, 1.3, 1.9], "600 K": [1.6, 1.6, 1.7, 1.9], "900 K": [1.8, 1.8, 1.9, 2.0]}, "seebeck_mass_in_electron_masses": {"300 K": [1.6, 1.6, 1.8, 3.3], "600 K": [2.5, 2.5, 2.7, 3.5], "900 K": [3.2, 3.2, 3.2, 3.6]}, "highest_power_factor_over_relaxation_time_1e10_W_per_m_K2_s": {"300 K": 13, "600 K": 39, "900 K": 65}, "doping_at_that_power_factor_per_cm3": {"300 K": 1e+21, "600 K": 1e+21, "900 K": 1e+21}, "seebeck_coefficient_at_that_power_factor_microvolt_per_K": {"300 K": 93, "600 K": 163, "900 K": 213}, "with_a_coefficient_of_at_least_100_microvolt_per_K": {"highest_power_factor_over_relaxation_time_1e10_W_per_m_K2_s": {"300 K": 12}, "doping_at_that_power_factor_per_cm3": {"300 K": 8e+20}, "seebeck_coefficient_at_that_power_factor_microvolt_per_K": {"300 K": 100}}, "gap_of_these_bands_eV": 4.89}, "structure": {"cell": {"a": 11.437, "b": 3.125, "c": 5.41, "beta": 118.23}, "sites": [["Ga", "2a", 0, 0, 0], ["Al", "2a", 0.2479, 0, 0.5825], ["Al", "2a", 0.4992, 0, 0.4999], ["Al", "2a", 0.7503, 0, 0.0836], ["N", "2a", 0.1937, 0, 0.1936], ["N", "2a", 0.4357, 0, 0.7633], ["N", "2a", 0.6886, 0, 0.6899], ["N", "2a", 0.9389, 0, 0.2791]], "relaxed_in": "r²SCAN", "starting_structure": "an ordered model of a disordered alloy, made by putting other elements into a structure from the Materials Project or the Crystallography Open Database and relaxing it with the learned potential PET-OMat"}, "ground_state": {"method": "r²SCAN", "program": "dft", "energy_above_hull_meV_per_atom": 5, "magnetic_order": "none"}, "notes_on_the_results": {"notes": ["The bands are r²SCAN's, corrected by a fit to HSE06's own levels at 73 k-points. Near the edges the fit misses a point that is left out of it by about 1 meV, on average.", "The bands have a gap of 4.89 eV, against a gap of 4.10 eV in r²SCAN with spin–orbit coupling.", "Within 0.3 eV of their top, the valence bands have maxima at Γ (one valley), at Γ (one valley, 0.08 eV lower) and at Γ (one valley, 0.12 eV lower).", "The highest power factor is sought among the dopings of 10¹⁷ to 10²¹ per cm³ that give the coefficient the carriers' own sign, and leave the Fermi level within 0.5 eV of the gap. At 300, 600 and 900 K it is still rising at one of those limits. At 300 K its coefficient is under 100 μV/K in size, so the carriers' own conduction of heat would leave a poor thermoelectric."], "on_the_method": {"known_error": "In our only tests with gaps over 1 eV in r²SCAN, on three oxides and TiCoSb, whose gaps reach 2.2 eV, it fell short of all 14 measured coefficients, typically by a third."}}, "run_times": {"this_property": ["r²SCAN+SOC single point with band energies, 4 runs (8 atoms, 120 k-points): from 7 s (bands at 48 k-points) to 14 s (bands at 137 k-points) on 16 vCPUs (AMD EPYC), summing to 40 s.", "r²SCAN+SOC single point with band energies (8 atoms, 120 k-points, bands at 5 k-points): 11 s on 4 vCPUs (AMD EPYC).", "Gaussian-process model of a hybrid's correction to the bands, 3 runs: 2 to 3 s each on 4 vCPUs (AMD EPYC), summing to 7 s.", "HSE06+SOC single point with band energies, 2 runs (8 atoms, 72 k-points, light settings): 42 s (bands at 20 k-points) and 49 s (bands at 28 k-points) on 16 vCPUs (AMD EPYC).", "BoltzTraP2, band interpolation and Boltzmann transport (8 atoms, 12 bands, 278 irreducible k-points): 13 s on 4 vCPUs (AMD EPYC).", "BoltzTraP2, band interpolation and search for valleys (8 atoms, 12 bands, 278 irreducible k-points): 7 s on 4 vCPUs (AMD EPYC).", "Together these used 37 vCPU-minutes."]}}